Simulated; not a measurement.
{"series": "Loss of L from NbF5L as a neutral molecule, in the gas", "what_changes": "the ligand L", "about": "These values are gathered from the members' own records, and the series may have further members that aren't given here. A pair of members is compared in the methods that have both. The methods disagree on it if two put it in opposite orders, each by more than any stated margin, and it's otherwise too close to tell if one is within that margin. Signs are counted likewise. A percentage is null where the mean size is within the margin. Agreement between methods doesn't show that they're right.", "quantities": [{"quantity": "the reaction's enthalpy at 298 K, in kJ/mol", "methods_and_checks": ["Single points, in Gaussian bases, on PBE0-D3(BJ) structures, with shared vibrational and spin–orbit terms. CCSD(T) is in a triple-zeta basis, with MP2's correction to quadruple zeta. A member may never have been made. The check that follows covers only the members that are marked as within it. On 25 measured binding enthalpies of neutral ligands (mostly CO on transition metals, and amines and ethers on group 13), ωB97M-V is off by a mean of 13 kJ/mol (12%), and misses the marks that were set beforehand."], "members": [{"member": "NbF5(C2H4) (L = C2H4, ethylene)", "ωB97M-V": 35.9, "PBE0-D3(BJ)": 31.4, "r²SCAN-D4": 34.9, "ωB97M(2)": 36.5, "CCSD(T)": 36.7}, {"member": "NbF5(CO) (L = CO, carbonyl)", "ωB97M-V": 30.2, "PBE0-D3(BJ)": 30.3, "r²SCAN-D4": 32.6, "ωB97M(2)": 34.5, "CCSD(T)": 33.4}, {"member": "NbF5(PH3) (L = PH3, phosphine)", "ωB97M-V": 46.3, "PBE0-D3(BJ)": 48.4, "r²SCAN-D4": 47.0, "ωB97M(2)": 50.8, "CCSD(T)": 50.9}, {"member": "NbF5(PMe3) (L = PMe3, trimethylphosphine)", "ωB97M-V": 107.7, "PBE0-D3(BJ)": 111.5, "r²SCAN-D4": 108.8, "ωB97M(2)": 111.6, "CCSD(T)": 113.0}, {"member": "NbF5(AsH3) (L = AsH3, arsine)", "ωB97M-V": 35.0, "PBE0-D3(BJ)": 35.1, "r²SCAN-D4": 33.2, "ωB97M(2)": 39.9, "CCSD(T)": 38.7}, {"member": "NbF5(NH3) (L = NH3, ammine)", "ωB97M-V": 116.4, "PBE0-D3(BJ)": 111.8, "r²SCAN-D4": 113.7, "ωB97M(2)": 118.2, "CCSD(T)": 120.9}, {"member": "NbF5(NHMe2) (L = NHMe2, dimethylamine)", "ωB97M-V": 134.8, "PBE0-D3(BJ)": 125.5, "r²SCAN-D4": 129.6, "ωB97M(2)": 138.9, "CCSD(T)": 144.4}, {"member": "NbF5(NMe3) (L = NMe3, trimethylamine)", "ωB97M-V": 127.3, "PBE0-D3(BJ)": 114.4, "r²SCAN-D4": 119.5, "ωB97M(2)": 132.4, "CCSD(T)": 139.1}, {"member": "NbF5(py) (L = py, pyridine)", "ωB97M-V": 127.2, "PBE0-D3(BJ)": 119.6, "r²SCAN-D4": 122.8, "ωB97M(2)": 131.0, "CCSD(T)": 134.7}, {"member": "NbF5(NCMe) (L = NCMe, acetonitrile)", "ωB97M-V": 80.6, "PBE0-D3(BJ)": 76.2, "r²SCAN-D4": 78.9, "ωB97M(2)": 83.2, "CCSD(T)": 84.9}, {"member": "NbF5(OH2) (L = OH2, aqua)", "ωB97M-V": 79.6, "PBE0-D3(BJ)": 72.1, "r²SCAN-D4": 78.2, "ωB97M(2)": 79.6, "CCSD(T)": 81.3}, {"member": "NbF5(OMe2) (L = OMe2, dimethyl ether)", "ωB97M-V": 97.8, "PBE0-D3(BJ)": 84.8, "r²SCAN-D4": 91.6, "ωB97M(2)": 100.0, "CCSD(T)": 104.6}, {"member": "NbF5(thf) (L = thf, tetrahydrofuran)", "ωB97M-V": 112.8, "PBE0-D3(BJ)": 100.8, "r²SCAN-D4": 106.6, "ωB97M(2)": 114.9, "CCSD(T)": 119.7}, {"member": "NbF5(SMe2) (L = SMe2, dimethyl sulfide)", "ωB97M-V": 86.9, "PBE0-D3(BJ)": 84.4, "r²SCAN-D4": 87.3, "ωB97M(2)": 90.3, "CCSD(T)": 91.4}], "agreement": {"margin": 4.0, "all methods": {"on_each_member's_sign": {"agree": 14, "disagree": 0}, "on_each_pair's_order": {"agree": 80, "disagree": 2, "too_close_to_tell": 9}}, "PBE0-D3(BJ) against ωB97M-V": {"on_each_member's_sign": {"agree": 14, "disagree": 0}, "on_each_pair's_order": {"agree": 81, "disagree": 1, "too_close_to_tell": 9}, "mean_difference": -5.16, "mean_absolute_difference_as_percent_of_the_mean_size": 6.9, "mean_absolute_difference_in_changes_between_members_as_percent_of_their_mean_size": 15.0}, "r²SCAN-D4 against ωB97M-V": {"on_each_member's_sign": {"agree": 14, "disagree": 0}, "on_each_pair's_order": {"agree": 84, "disagree": 0, "too_close_to_tell": 7}, "mean_difference": -2.41, "mean_absolute_difference_as_percent_of_the_mean_size": 3.5, "mean_absolute_difference_in_changes_between_members_as_percent_of_their_mean_size": 8.5}, "ωB97M(2) against ωB97M-V": {"on_each_member's_sign": {"agree": 14, "disagree": 0}, "on_each_pair's_order": {"agree": 85, "disagree": 0, "too_close_to_tell": 6}, "mean_difference": 3.09, "mean_absolute_difference_as_percent_of_the_mean_size": 3.6, "mean_absolute_difference_in_changes_between_members_as_percent_of_their_mean_size": 4.2}, "CCSD(T) against ωB97M-V": {"on_each_member's_sign": {"agree": 14, "disagree": 0}, "on_each_pair's_order": {"agree": 86, "disagree": 0, "too_close_to_tell": 5}, "mean_difference": 5.37, "mean_absolute_difference_as_percent_of_the_mean_size": 6.2, "mean_absolute_difference_in_changes_between_members_as_percent_of_their_mean_size": 7.8}}}, {"quantity": "the length of the bond that breaks, in Å", "methods_and_checks": ["Relaxed in PBE0-D3(BJ), in the DFT code. On 33 measured gas-phase bond lengths, PBE0-D3(BJ) is off by a mean of 0.009 Å (0.5%), and passes the marks that were set beforehand."], "members": [{"member": "NbF5(CO) (L = CO, carbonyl)", "PBE0-D3(BJ)": 2.541}, {"member": "NbF5(PH3) (L = PH3, phosphine)", "PBE0-D3(BJ)": 2.816}, {"member": "NbF5(PMe3) (L = PMe3, trimethylphosphine)", "PBE0-D3(BJ)": 2.713}, {"member": "NbF5(AsH3) (L = AsH3, arsine)", "PBE0-D3(BJ)": 2.928}, {"member": "NbF5(NH3) (L = NH3, ammine)", "PBE0-D3(BJ)": 2.326}, {"member": "NbF5(NHMe2) (L = NHMe2, dimethylamine)", "PBE0-D3(BJ)": 2.34}, {"member": "NbF5(NMe3) (L = NMe3, trimethylamine)", "PBE0-D3(BJ)": 2.401}, {"member": "NbF5(py) (L = py, pyridine)", "PBE0-D3(BJ)": 2.32}, {"member": "NbF5(NCMe) (L = NCMe, acetonitrile)", "PBE0-D3(BJ)": 2.326}, {"member": "NbF5(OH2) (L = OH2, aqua)", "PBE0-D3(BJ)": 2.292}, {"member": "NbF5(OMe2) (L = OMe2, dimethyl ether)", "PBE0-D3(BJ)": 2.263}, {"member": "NbF5(thf) (L = thf, tetrahydrofuran)", "PBE0-D3(BJ)": 2.213}, {"member": "NbF5(SMe2) (L = SMe2, dimethyl sulfide)", "PBE0-D3(BJ)": 2.733}]}]}